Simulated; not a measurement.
{"material": "amorphous Si₀.₆La₀.₄O₁.₈ on monolayer MoS₂", "family": "amorphous insulators on monolayer channels", "design": {"channel": "MoS2", "host": "Si", "guest": "La", "share": 0.4, "nitrogen": 0}, "what": "one cell of amorphous Si₀.₆La₀.₄O₁.₈", "formula": "La16O72Si24", "method": "Quenched from the melt with the learned potential PET-MAD, which also gave the vibrations, and relaxed with its cell in r²SCAN (our DFT code). The gap with vibrations is from one snapshot, so its difference from the gap at rest is noisy. A gap is at Γ. It passes over one filled level for every 20 anions, and up to as many empty ones that are spread over fewer than ten atoms. The optical permittivity is from r²SCAN in VASP.", "check_against_measurements": {"summary": "This method failed its check, against 20 barriers for holes by photoemission on MoS₂ and WS₂ of one or more layers. A change of insulator was 1.31 eV off (root mean square), where 0.5 was allowed and predicting no change gives 1.28. The values were 1.0 eV off, and the worst, one each of TiO₂ and ZnO, 2.5 eV. Three changes of channel on silica were 0.95 eV off, against 0.57. Six conduction edges by internal photoemission were from 0.4 eV too low to 1.4 eV too high. These figures are from before hydrogen was tethered to the anions in the melt. The channel's gap, which the barrier for electrons subtracts, is unchecked, as are the density, the permittivity and the bonds.", "properties": {}}, "caveats": ["By our own rule, a cell is partly crystallised if its cations' strongest Bragg peak is over half a perfect crystal's. Glassy ones have 0.15 to 0.4 of it, and some lie between.", "The hybrid's gaps of these glasses can miss those of real films by about 2 eV either way. Silica's is 9.9 eV against a measured 8.9 (Afanas'ev and Stesmans, 2000)."], "quench_ps": 13.8, "partly_crystallised": false, "density_g_cm3": 4.139, "optical_permittivity_zz": 2.949, "gap_ev": {"r2scan": 4.803, "hse06": 5.805, "dielectric_dependent_pbe0": 7.414, "dielectric_dependent_pbe0_with_vibrations": 7.343}, "cations": {"La": {"anions_around": 7.25, "median_bond_angstrom": 2.531}, "Si": {"anions_around": 4.0, "median_bond_angstrom": 1.627}}, "largest_force_left_ev_angstrom": 0.058, "structure_from_learned_potential": {"lattice_angstrom": [[11.751, 0.0, 0.0], [0.0, 11.751, 0.0], [0.0, 0.0, 11.751]], "sites_fractional": [["O", 0.5329, 0.5138, 0.7283], ["O", 0.975, 0.3365, 0.8285], ["O", 0.5604, 0.3935, 0.3628], ["Si", 0.6587, 0.4452, 0.4469], ["O", 0.3351, 0.3345, 0.0098], ["Si", 0.1194, 0.2023, 0.1643], ["Si", 0.3447, 0.6531, 0.5254], ["O", 0.0607, 0.6823, 0.3331], ["Si", 0.9642, 0.7386, 0.0111], ["O", 0.5823, 0.0559, 0.7004], ["O", 0.3796, 0.6696, 0.6612], ["O", 0.7676, 0.4912, 0.7001], ["O", 0.6378, 0.3445, 0.812], ["O", 0.8137, 0.1693, 0.7736], ["O", 0.6419, 0.5814, 0.4756], ["Si", 0.171, 0.7405, 0.3901], ["La", 0.1786, 0.0568, 0.7704], ["Si", 0.9179, 0.2191, 0.8596], ["O", 0.6512, 0.5986, 0.9404], ["Si", 0.2122, 0.3253, 0.9505], ["O", 0.2771, 0.7228, 0.3038], ["La", 0.6611, 0.17, 0.921], ["La", 0.4115, 0.3457, 0.4968], ["Si", 0.3947, 0.7958, 0.332], ["O", 0.081, 0.1907, 0.6522], ["O", 0.6592, 0.7541, 0.6383], ["O", 0.2495, 0.167, 0.1939], ["O", 0.3131, 0.4577, 0.6807], ["La", 0.6962, 0.2961, 0.2413], ["O", 0.1164, 0.2733, 0.0432], ["O", 0.3632, 0.0263, 0.6978], ["O", 0.526, 0.776, 0.0535], ["La", 0.1277, 0.3827, 0.7022], ["O", 0.4421, 0.1602, 0.3825], ["O", 0.7731, 0.4067, 0.3857], ["O", 0.3675, 0.9253, 0.309], ["Si", 0.8507, 0.0321, 0.7928], ["O", 0.1314, 0.5239, 0.1658], ["La", 0.5156, 0.439, 0.9595], ["O", 0.1594, 0.4489, 0.9199], ["O", 0.147, 0.8755, 0.4106], ["La", 0.7387, 0.7813, 0.8364], ["O", 0.8372, 0.9347, 0.7012], ["O", 0.8783, 0.6733, 0.762], ["O", 0.3744, 0.5705, 0.8705], ["Si", 0.7099, 0.6922, 0.524], ["Si", 0.1042, 0.3372, 0.3825], ["La", 0.2565, 0.6103, 0.0392], ["La", 0.9178, 0.0046, 0.064], ["O", 0.5812, 0.9875, 0.0305], ["O", 0.7776, 0.9915, 0.9029], ["O", 0.9496, 0.8317, 0.9096], ["Si", 0.0054, 0.1705, 0.5394], ["O", 0.5591, 0.2681, 0.0694], ["Si", 0.6588, 0.0011, 0.1521], ["Si", 0.8726, 0.5743, 0.6652], ["O", 0.2115, 0.2453, 0.8398], ["O", 0.4562, 0.5723, 0.1102], ["O", 0.0526, 0.643, 0.9675], ["O", 0.9244, 0.5544, 0.2241], ["O", 0.9765, 0.0822, 0.8466], ["O", 0.5474, 0.8521, 0.8446], ["O", 0.871, 0.2246, 0.9871], ["O", 0.2071, 0.687, 0.5141], ["Si", 0.5348, 0.6766, 0.1491], ["La", 0.2653, 0.0752, 0.3685], ["O", 0.9702, 0.8095, 0.1283], ["O", 0.8421, 0.6647, 0.0201], ["O", 0.7662, 0.4513, 0.0712], ["O", 0.7454, 0.8979, 0.1745], ["O", 0.224, 0.7981, 0.0571], ["Si", 0.7324, 0.5818, 0.0485], ["O", 0.7209, 0.788, 0.4272], ["La", 0.3985, 0.1442, 0.0573], ["O", 0.6745, 0.141, 0.3824], ["Si", 0.5521, 0.0773, 0.373], ["O", 0.0035, 0.5341, 0.6626], ["O", 0.4627, 0.1499, 0.8655], ["Si", 0.3969, 0.5497, 0.7372], ["O", 0.9257, 0.897, 0.4335], ["O", 0.5538, 0.0311, 0.2375], ["O", 0.071, 0.2975, 0.2539], ["O", 0.0901, 0.474, 0.3814], ["Si", 0.2423, 0.8969, 0.967], ["O", 0.6707, 0.6402, 0.1625], ["O", 0.3805, 0.9328, 0.9753], ["La", 0.8468, 0.7484, 0.2809], ["O", 0.0778, 0.0685, 0.4686], ["Si", 0.6432, 0.4285, 0.704], ["O", 0.8394, 0.6411, 0.5473], ["O", 0.1886, 0.0231, 0.9762], ["O", 0.499, 0.7367, 0.2672], ["O", 0.8815, 0.1235, 0.5534], ["O", 0.0385, 0.095, 0.1766], ["Si", 0.4632, 0.1243, 0.7267], ["La", 0.7545, 0.9879, 0.5162], ["Si", 0.0439, 0.9317, 0.4908], ["La", 0.9769, 0.4474, 0.0298], ["O", 0.0088, 0.2904, 0.4709], ["La", 0.4897, 0.8802, 0.6423], ["O", 0.4096, 0.7683, 0.471], ["O", 0.7368, 0.1112, 0.1268], ["O", 0.2245, 0.2864, 0.4242], ["O", 0.3779, 0.5391, 0.4669], ["O", 0.0719, 0.9025, 0.6229], ["Si", 0.0513, 0.5529, 0.2737], ["La", 0.0656, 0.7449, 0.7513], ["O", 0.433, 0.2334, 0.6522], ["O", 0.6255, 0.3837, 0.5728], ["Si", 0.5077, 0.8821, 0.9708], ["O", 0.5503, 0.9762, 0.4671], ["O", 0.2095, 0.8527, 0.8376]]}, "structure_after_r2scan": {"lattice_angstrom": [[12.192, -0.046, -0.218], [-0.046, 11.584, -0.124], [-0.218, -0.124, 11.506]], "sites_fractional": [["O", 0.5217, 0.5063, 0.7295], ["O", 0.9775, 0.3333, 0.8333], ["O", 0.5566, 0.3933, 0.3545], ["Si", 0.6484, 0.4498, 0.4452], ["O", 0.332, 0.338, 0.0163], ["Si", 0.1279, 0.198, 0.1577], ["Si", 0.3481, 0.6557, 0.5251], ["O", 0.0686, 0.6807, 0.3326], ["Si", 0.9577, 0.7385, 0.0197], ["O", 0.5718, 0.0678, 0.7212], ["O", 0.3868, 0.6735, 0.6633], ["O", 0.7544, 0.4965, 0.7029], ["O", 0.6367, 0.3436, 0.8122], ["O", 0.8176, 0.1654, 0.7731], ["O", 0.6279, 0.587, 0.4768], ["Si", 0.1786, 0.741, 0.3867], ["La", 0.1795, 0.0599, 0.7697], ["Si", 0.9196, 0.2162, 0.8643], ["O", 0.6523, 0.5946, 0.939], ["Si", 0.2137, 0.3286, 0.95], ["O", 0.2784, 0.7221, 0.2984], ["La", 0.6591, 0.1666, 0.912], ["La", 0.4119, 0.3481, 0.4896], ["Si", 0.3948, 0.795, 0.3293], ["O", 0.0715, 0.1888, 0.6554], ["O", 0.6602, 0.7654, 0.6334], ["O", 0.2539, 0.1688, 0.195], ["O", 0.3026, 0.4649, 0.6746], ["La", 0.6959, 0.3011, 0.2371], ["O", 0.1214, 0.2709, 0.0369], ["O", 0.3597, 0.034, 0.6943], ["O", 0.5339, 0.7735, 0.0574], ["La", 0.1207, 0.3873, 0.6991], ["O", 0.4425, 0.1548, 0.381], ["O", 0.7625, 0.4198, 0.39], ["O", 0.3701, 0.9259, 0.3044], ["Si", 0.8537, 0.0273, 0.7937], ["O", 0.1351, 0.5196, 0.1662], ["La", 0.5072, 0.4328, 0.9565], ["O", 0.1605, 0.4534, 0.9206], ["O", 0.1519, 0.8773, 0.4083], ["La", 0.7336, 0.7753, 0.8401], ["O", 0.844, 0.9319, 0.6942], ["O", 0.8708, 0.6739, 0.7642], ["O", 0.3727, 0.5711, 0.8731], ["Si", 0.7046, 0.6957, 0.5199], ["Si", 0.1118, 0.3333, 0.3828], ["La", 0.2573, 0.6086, 0.0445], ["La", 0.9059, 0.0063, 0.0755], ["O", 0.5849, 0.9853, 0.0254], ["O", 0.7771, 0.9882, 0.8991], ["O", 0.9405, 0.8342, 0.9191], ["Si", 0.005, 0.1698, 0.5331], ["O", 0.5614, 0.2703, 0.0699], ["Si", 0.6587, 0.9993, 0.1531], ["Si", 0.8609, 0.5717, 0.6653], ["O", 0.2136, 0.2525, 0.8318], ["O", 0.4573, 0.5689, 0.1092], ["O", 0.0425, 0.6435, 0.9744], ["O", 0.9359, 0.5418, 0.2271], ["O", 0.9756, 0.0779, 0.8539], ["O", 0.5499, 0.8417, 0.8419], ["O", 0.8753, 0.225, 0.9935], ["O", 0.2158, 0.6882, 0.5124], ["Si", 0.5373, 0.6723, 0.1526], ["La", 0.2661, 0.0715, 0.3689], ["O", 0.9685, 0.8112, 0.1404], ["O", 0.8369, 0.6671, 0.0323], ["O", 0.771, 0.4487, 0.0741], ["O", 0.7455, 0.8985, 0.1799], ["O", 0.2342, 0.8023, 0.0596], ["Si", 0.7317, 0.5777, 0.0508], ["O", 0.7234, 0.7863, 0.4183], ["La", 0.402, 0.1435, 0.0637], ["O", 0.67, 0.1438, 0.3827], ["Si", 0.5524, 0.0771, 0.3736], ["O", 0.9862, 0.5291, 0.664], ["O", 0.4548, 0.1668, 0.8727], ["Si", 0.3919, 0.5507, 0.737], ["O", 0.9329, 0.8893, 0.4249], ["O", 0.5551, 0.0256, 0.2353], ["O", 0.0775, 0.292, 0.2505], ["O", 0.1041, 0.4725, 0.3858], ["Si", 0.2527, 0.8994, 0.9672], ["O", 0.6679, 0.6322, 0.1673], ["O", 0.3887, 0.9223, 0.9663], ["La", 0.8537, 0.7365, 0.2841], ["O", 0.077, 0.0685, 0.4627], ["Si", 0.6348, 0.4299, 0.7049], ["O", 0.8274, 0.6386, 0.545], ["O", 0.2202, 0.0348, 0.9769], ["O", 0.4972, 0.7337, 0.271], ["O", 0.8832, 0.1266, 0.5338], ["O", 0.0524, 0.0865, 0.1647], ["Si", 0.4539, 0.1354, 0.7321], ["La", 0.7617, 0.9846, 0.5024], ["Si", 0.0479, 0.9298, 0.4841], ["La", 0.9775, 0.4426, 0.031], ["O", 0.0173, 0.2933, 0.4697], ["La", 0.4939, 0.8876, 0.6439], ["O", 0.4081, 0.7735, 0.472], ["O", 0.7338, 0.1119, 0.1291], ["O", 0.226, 0.2803, 0.4301], ["O", 0.3805, 0.542, 0.4611], ["O", 0.0729, 0.9034, 0.6198], ["Si", 0.0606, 0.5479, 0.2756], ["La", 0.0465, 0.7549, 0.7569], ["O", 0.4318, 0.2441, 0.653], ["O", 0.6173, 0.3847, 0.5698], ["Si", 0.5116, 0.8753, 0.9691], ["O", 0.5586, 0.9772, 0.4709], ["O", 0.1992, 0.8561, 0.8398]]}, "run_times": ["r²SCAN and HSE06 on the channel in our DFT code, 2 runs (3 to 12 atoms): 8 to 30 s each on 16 vCPUs (AMD EPYC, Intel Xeon).", "melt, quench and vibrations of the glass with PET-MAD, 6 runs (112 atoms): 1,949 to 2,708 s each on 4 vCPUs (AMD EPYC).", "r²SCAN relaxation of the glass in our DFT code, 6 runs (112 atoms): 209 to 543 s each on 16 vCPUs (AMD EPYC).", "levels of the glass in our DFT code, once with HSE06 and twice with dielectric-dependent PBE0, 6 runs (112 atoms): 307 to 638 s each on 16 vCPUs (AMD EPYC).", "melt and quench of the film with PET-MAD, 16 runs (124 atoms): 899 to 2,274 s each on 4 vCPUs (AMD EPYC, Intel Xeon).", "relaxation of the sheet on the film with PET-MAD and D3, 16 runs (160 atoms): 466 to 1,308 s each on 4 vCPUs (AMD EPYC).", "r²SCAN+rVV10 relaxation of the stack in our DFT code, 16 runs (160 atoms): 60 to 204 s each on 16 vCPUs (AMD EPYC, Intel Xeon)."]}